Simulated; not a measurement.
{"formula": "Nd(IO3)3", "space_group": "P2_1/c", "property": "point defect", "of": {"defect": "V on Nd's site"}, "method": {"name": "r²SCAN supercell at one k-point, searched from several starting structures in PBEsol, corrected for its size, and set against HSE06's band edges", "program": "VASP 6.6.1, with our DFT code for the band edges and the permittivity, and pydefect 0.10.1 for the correction", "known_error": "Twenty-nine levels of Ti to Cu, nearly all in tetrahedral semiconductors, were 0.2 eV from measured ones on average, but both in gaps of over 3.5 eV were 0.8 too high; formation energies were 0.5 eV off for Schottky and Frenkel pairs, nearly all in halides, and a like calculation of neutral oxygen vacancies was 0.8 eV off."}, "notes": ["Charges from +3 to −4 were calculated, in a supercell of 104 atoms whose images lie 10.7 Å apart. There, at one mean-value k-point, away from Γ, VASP relaxed 42 defect structures with PBEsol, and then, with r²SCAN, the best at each charge that the defect held. A relaxation stops, often at its first step in the second functional, once it is predicted to gain under 4 meV more in the first or 8 meV in the second, and that gain is counted. One that runs out of steps may have up to 50 meV left. The size correction (after Kumagai and Oba) uses a static permittivity of 8.8 to 15.2 by axis.", "Only the nearest neighbours are listed, so longer bonds may be left out.", "The remaining notes are on the crystal's structure and ground state.", "Nd is calculated as trivalent, with its 4f electrons held in the core, so their moment and levels are left out. Its PAW file is pslibrary's, regenerated with an added f projector that was set by agreement with VASP.", "The gap in r²SCAN is usually too narrow, but the 4f levels that are left out, above all Pr's and Tb's, can really lie inside a wide gap, and make the real one narrower still.", "The ground state's values with spin–orbit coupling are our DFT code's without it, plus the changes that VASP finds in r²SCAN, since our DFT code can't add it with our PAW files that hold 4f electrons in the core."], "caution": "Some of these results are doubtful; see the notes after them.", "values": {"stable_charges": null, "transition_levels": null, "formation_energy_with_fermi_level_at_valence_band_top_eV": null, "formation_energy_with_fermi_level_in_mid_gap_eV": null}, "structure": {"cell": {"a": 8.866, "b": 5.947, "c": 16.839, "beta": 114.56}, "sites": [["Nd", "4e", 0.1396, 0.2313, 0.0996], ["I", "4e", 0.0703, 0.1863, 0.3507], ["I", "4e", 0.3591, 0.6393, 0.5225], ["I", "4e", 0.4168, 0.5916, 0.801], ["O", "4e", 0.0609, 0.0528, 0.703], ["O", "4e", 0.0931, 0.0894, 0.458], ["O", "4e", 0.0952, 0.609, 0.67], ["O", "4e", 0.1349, 0.5975, 0.4911], ["O", "4e", 0.3338, 0.5892, 0.8829], ["O", "4e", 0.3428, 0.1834, 0.2548], ["O", "4e", 0.3595, 0.0859, 0.9471], ["O", "4e", 0.3702, 0.5003, 0.1329], ["O", "4e", 0.4028, 0.0304, 0.1194]], "relaxed_in": "r²SCAN", "starting_structure": "a calculated one from the Materials Project"}, "ground_state": {"method": "r²SCAN", "program": "our DFT code", "energy_above_hull_meV_per_atom": 0, "magnetic_order_without_4f_moments": "none"}, "notes_on_the_results": {"notes": ["The band edges are HSE06's, by our DFT code, 4.9 eV apart. Aligned by the mean electrostatic potential, HSE06's valence-band top lies 0.66 eV below r²SCAN's, and its conduction-band bottom 0.35 eV above r²SCAN's, whose gap is 3.90 eV with the supercell's settings. These values leave out spin–orbit coupling, which narrows the ground state's gap by 0.09 eV. The 4f electrons of Nd are held in the core, so any band edge, level or trapping that they would bring is left out. Unless it is said below, a deep level stays put while those edges move, so its depth changes by that edge's shift.", "The defect's levels aren't settled, since at a charge of +2 and +1 a run didn't finish or didn't settle.", "The study goes on without counting those runs of the defect, so none of the numbers below is settled. As the Fermi level rises through the gap, the defect's charge goes from +2 to +1, then 0, then −1, then −4. (+2/+1) lies 2.08 eV above the valence-band top and 2.82 eV below the conduction-band bottom. (+1/0) lies 2.18 eV above the valence-band top and 2.72 eV below the conduction-band bottom. (0/−1) lies 2.49 eV above the valence-band top and 2.41 eV below the conduction-band bottom. (−1/−4) lies 3.69 eV above the valence-band top and 1.21 eV below the conduction-band bottom. It takes more than one electron at once (negative U), and there the charge −2 lies 0.16 eV higher and −3 lies 0.61 eV higher.", "At a charge of +2, it has 6 O at 1.59 to 2.18 Å, where Nd had 9 O at 2.41 to 2.84 Å (of which 3 O are now 3.22 to 3.51 Å away), and lies 0.7 Å off the site, and one O atom has moved 1.4 Å towards the defect's site. At a charge of +1, with one unpaired electron and 68% of the atoms' spin on one I and one O, it has 6 O at 1.60 to 2.13 Å, where Nd had 9 O at 2.41 to 2.84 Å (of which 3 O are now 3.26 to 3.53 Å away), and lies 0.7 Å off the site, and one O atom has moved 1.5 Å towards the defect's site. At a charge of 0, it has 6 O at 1.59 to 2.12 Å, where Nd had 9 O at 2.41 to 2.84 Å (of which 3 O are now 3.26 to 3.52 Å away), and lies 0.7 Å off the site, and one O atom has moved 1.5 Å towards the defect's site. At a charge of −1, with one unpaired electron and 83% of the atoms' spin on one V, it has 6 O at 1.60 to 2.16 Å, where Nd had 9 O at 2.41 to 2.84 Å (of which 3 O are now 3.22 to 3.56 Å away), and lies 0.7 Å off the site, and one O atom has moved 1.4 Å towards the defect's site. At a charge of −4, it has 5 O at 1.64 to 2.34 Å, where Nd had 9 O at 2.41 to 2.84 Å (of which 4 O are now 3.20 to 3.56 Å away), and lies 0.8 Å off the site, and one O atom has moved 1.9 Å towards the defect's site.", "Formation energy, not settled: 5.27 eV with the Fermi level in mid-gap (1.00 eV at the valence-band top and −0.78 eV at the conduction-band bottom), with chemical potentials, counted from the elements at 0 K, of −9.50 eV for V and −9.66 eV for Nd, in equilibrium with I₂ gas at 1000 K and 1 bar, solid Nd₃IO₈ (structure by analogy) and solid NdVO₄ from the Materials Project. By these energies the crystal can't form from I₂ and O₂ at 1000 K and 1 bar (−1.06 eV for I and −1.10 eV for O), so the growth that needs the least of those gases is taken, whether or not it is the best. Where the energy is below zero, the defect would form until it had moved the Fermi level. The competing phases have Nd only as trivalent, so a real phase with another valence could raise the defect's least cost.", "At a charge of −1 the defect can capture a hole from the valence-band top, which frees 2.49 eV. Its luminescence isn't settled, since its levels aren't, so these numbers are only for information. The atoms then move, by 3.0 amu^½ Å in mass-weighted distance, and give 0.72 eV to phonons, so the emission peaks at 1.77 eV. Of that relaxation, 0.25 eV is the correction for the cell's size, mostly for the ions' polarisation beyond it. The motion and its forces are only those within the cell. By the forces that set off that motion, the phonons' mean energy is 62 meV, and so the Huang–Rhys factor is 12. That makes the band 0.50 eV wide at half its height in the cold, and 0.55 eV at 300 K. The two states' parabolas cross 1.1 eV up, which is the classical barrier to capture without light. Any error in HSE06's gap passes into these energies.", "At a charge of +3, +2, +1, 0, −3 and −4 at least one starting structure didn't settle, or rearranged the whole cell, and is left out. Where V has a partly filled d or f shell, its levels are less sure, since r²SCAN misplaces such a shell."]}, "run_times": {"this_property": ["Our DFT code, r²SCAN single point (52 atoms, 12 k-points): 10 s on 16 vCPUs (AMD EPYC).", "Our DFT code, HSE06 single point with band energies (52 atoms, 8 k-points, bands at 2 k-points): 5.0 min on 32 vCPUs (Intel Xeon).", "Our DFT code, r²SCAN single point with band energies (52 atoms, 30 k-points, bands at 4 k-points): 18 s on 16 vCPUs (Intel Xeon).", "Our DFT code, r²SCAN DFPT Γ-point phonons, permittivity and Born charges with their ground state (52 atoms, 12 k-points, 48-point k-mesh for the field's response in a reduced basis): 86 min on 16 vCPUs (AMD EPYC).", "pydefect, finite-size charge corrections, 43 runs: 2 to 13 s each on 4 vCPUs, summing to 2.6 min.", "Its runs, timed or not, include those on the perfect crystal, and any on an element, but not those behind its hull of competing phases."]}}